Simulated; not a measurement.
{"formula": "K3LaCe2Se6", "space_group": "C2/m", "property": "effective masses", "method": {"name": "r²SCAN+rVV10 without spin–orbit coupling or phonons, as the bare bands' conductivity masses, averaged over each edge's carriers at 300 K", "program": "The DFT code and BoltzTraP2 26.3.1"}, "notes": ["A carrier's mass is the harmonic mean over directions.", "The distance to the next band is the least at one k-point, among the states within 0.1 eV of the edge.", "The moments are held in their order, which a real crystal may have lost at 300 K. Another order, even of nearly the same energy, can halve or double a heavy mass.", "Values are capped at 50 mₑ. A heavier mass is only rough, and the interpolation's noise can make it far too light.", "Coordinates of k are in the reciprocal axes of the conventional cell.", "The remaining notes are on the crystal's structure and ground state.", "r²SCAN leaves the 4f electron of trivalent Ce at the Fermi level, which can make an insulator a metal. A partly filled 4f shell has several states in r²SCAN, and a calculation can end in one that is up to 0.1 eV per atom above the lowest.", "r²SCAN+rVV10 can choose the wrong magnetic order, or give one to a crystal that really has none."], "caution": "Some of these results are doubtful; see the notes after them.", "values": {"electron_mass_mₑ": 18, "electron_masses_by_direction_mₑ": {"along a": 14, "along b": 14, "normal to the ab plane": 40}, "electron_density_of_states_mass_mₑ": 22, "effective_density_of_conduction_states_at_300_K_per_cm3": 2.6e+21, "conduction_bottom_at": "zone-boundary point k = (0, 1, 0.5)", "distance_to_the_next_conduction_band_of_its_spin_eV": 0.0, "hole_mass_mₑ": "over 50", "hole_masses_by_direction_mₑ": {"at 14° from [10−1]": "over 50", "along b": "over 50", "at 17° from [101]": "over 50"}, "hole_density_of_states_mass_mₑ": 31, "effective_density_of_valence_states_at_300_K_per_cm3": 4.4e+21, "valence_top_at": "Γ", "distance_to_the_next_valence_band_of_its_spin_eV": 1.56}, "structure": {"cell": {"a": 7.592, "b": 13.15, "c": 7.953, "beta": 108.56}, "sites": [["K", "2a", 0, 0, 0], ["K", "4g", 0, 0.3335, 0], ["La", "2d", 0, 0.5, 0.5], ["Ce", "4h", 0, 0.1666, 0.5], ["Se", "4i", 0.2357, 0, 0.7145], ["Se", "8j", 0.2394, 0.332, 0.7144]], "relaxed_in": "r²SCAN+rVV10", "starting_structure": "a calculated one from the Alexandria database"}, "ground_state": {"method": "r²SCAN+rVV10", "program": "dft", "energy_above_hull_meV_per_atom": 0, "magnetic_order": "antiferromagnetic", "kind_of_order_is_decided_in_this_method": false}, "notes_on_the_results": {"notes": ["The valence band comes within 0.02 eV of its top at the zone-boundary point k = (0, 1, 0.5) too.", "Holes, whose edge lies at Γ: 1400 mₑ at 14° from [10−1], 2400 along b and 2900 at 17° from [101], with a harmonic mean of 2000. Their band comes within 0.02 eV of that edge at the zone-boundary point k = (0, 1, 0.5), where the gap counts as direct. Their density-of-states mass, with all bands and valleys, is 31.4 mₑ. At the edge's own wavevector, the next band of its spin lies 1.56 eV lower. Among the states within 0.1 eV of the edge, that vertical distance is no smaller.", "HSE06 puts the conduction bottom at zone-boundary point k = (0, 1, 0), so the electrons' masses may differ from these.", "The gap of these bands, 1.06 eV, is well under HSE06's, 3.01, so their edges may be other states than the real ones, or have other shapes.", "The conduction band may be cerium's 4f, which r²SCAN misplaces.", "The remaining notes are on the crystal's structure and ground state.", "The magnetic order is undecided, since the lowest states are too close to rank with confidence.", "The gap depends on the order: in r²SCAN+rVV10 and on the same k-points, another state, with a net moment of 2.0 μB per formula unit, has a gap that is 0.11 eV narrower.", "Beside the open 4f shell of trivalent Ce, the gap in r²SCAN+rVV10 usually opens at the 4f levels, and one of this size was typically a third of HSE06's in our tests."], "on_the_method": {"known_error": "We have no test on magnets or on bands as narrow as its electrons' and holes', whose masses depend strongly on the functional, and whose real carriers often hop as small polarons."}}, "run_times": {"this_property": ["r²SCAN+rVV10 single point with band energies, 6 runs (12 atoms, 108 k-points, spin-polarised): from 73 s (bands at 10 k-points) to 6.7 min (bands at 260 k-points) on 16 vCPUs, summing to 20 min.", "BoltzTraP2, band interpolation and Boltzmann transport (12 atoms, 14 bands, 546 irreducible k-points): 31 s on 4 vCPUs (AMD EPYC).", "Together these used 5.4 vCPU-hours."]}}